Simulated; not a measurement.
{"formula": "LaCrO3", "space_group": "Pm-3m", "property": "surface energy and band edges", "of": {"face": "(1 1 0)", "termination": "half a plane of O, with LaCrO at 1.37 Å beneath it as cut"}, "method": {"name": "r²SCAN+U (U = 1 eV on Cr) on a slab, with HSE06 for the band edges that are marked so", "program": "dft", "known_error": "Magnets with a gap are untested, and on ten faces of other crystals ionisation energies were on average 0.8 eV too low in r²SCAN and 0.4 eV off in HSE06, and up to 1.7 and 1.1 too low. No slab in those tests had a U."}, "notes": ["The slab was started in the crystal's magnetic order, and no other was tried at the face.", "The band edges are the crystal's own, and leave out the face's states in the gap.", "The moments are sizes, for each element's outermost atoms, however deep those lie. Each is within a sphere whose radius is about 0.4 of its atom's shortest bond, so a change in that bond at the face changes the value by that alone.", "The cut leaves half of one plane on each side, and a face that ends in a whole plane can have very different values.", "The cut breaks 28.3 La–O (2.74 Å) and 9.4 Cr–O (1.94 Å) bonds per nm², for the two new faces together.", "With a U, the d or f electrons at a face may have several states, and no other was sought.", "The slab is bare and stoichiometric. A learned potential (PET-OMat) chose its cut and starting positions, from which r²SCAN+U relaxed it, with its middle held. A reconstruction may have been missed.", "The remaining notes are on the crystal's structure and ground state.", "A real form can lie above another if it is made at high pressure or temperature. DFT can also misrank two forms, as r²SCAN puts rutile above anatase, and hcp Co above bcc.", "In our tests on oxides, the gap in r²SCAN with a U missed measured ones by 0.5 eV on average, and was about as often too wide as too narrow.", "r²SCAN+U can choose the wrong magnetic order, or give one to a crystal that really has none."], "caution": "Some of these results are doubtful; see the notes after them.", "values": {"surface_energy_J_per_m2": null, "ionisation_energy_eV": 5.25, "electron_affinity_eV": 2.8, "ionisation_energy_hse06_eV": 6.11, "electron_affinity_hse06_eV": 2.62, "gap_at_face_eV": 2.23, "empty_surface_states_below_conduction_bottom_eV": 0.22, "tensile_surface_stress_averaged_over_directions_N_per_m": 1.1, "outer_atoms_move_out_from_slab_middle_A": {"O": -0.4}, "moment_within_spheres_of_topmost_atoms_μB": {"Cr": 2.25}, "their_moment_within_spheres_in_the_crystal_μB": {"Cr": 2.31}}, "structure": {"cell": {"a": 3.875}, "sites": [["La", "1a", 0, 0, 0], ["Cr", "1b", 0.5, 0.5, 0.5], ["O", "3c", 0, 0.5, 0.5]], "relaxed_in": "r²SCAN+U (U = 1 eV on Cr)", "starting_structure": "a calculated one from the Materials Project", "slab": {"atoms": 60, "thickness_A": 16.4, "surface_cell": {"a": 5.48, "b": 7.75, "gamma": 90.0}}}, "ground_state": {"method": "r²SCAN+U", "program": "dft", "energy_above_hull_meV_per_atom": 40, "magnetic_order": "antiferromagnetic"}, "notes_on_the_results": {"notes": ["Relaxed in a learned potential, the crystal would itself distort in this face's cell. That may have lowered the surface energy by up to 0.51 J/m², so it isn't given as a value. The slab's free planes may have distorted too, so its other values are less sure.", "The remaining notes are on the crystal's structure and ground state.", "The crystal lies 40 meV per atom above another structure of this formula, a measured one (COD 2104121) in space group Pnma."]}, "run_times": {"this_property": ["The learned potential PET-OMat, first guess at the structure, which DFT may not use (10 atoms): 8 s on 4 vCPUs (AMD EPYC).", "The learned potential PET-OMat, screening and relaxations of candidate slabs, 3 runs (at most 96 atoms): from 54 s (1 face) to 3.0 min (7 faces) on 16 vCPUs, summing to 5.4 min.", "r²SCAN+U relaxation in a fixed cell, 9 runs (spin-polarised, cell with vacuum): from 29 s (60 atoms, 9 k-points, 5 steps) to 18 min (90 atoms, 25 k-points, 9 steps) on 16 vCPUs, summing to 40 min.", "r²SCAN+U single point, 15 runs (spin-polarised): from 17 s (60 atoms, 4 k-points, cell with vacuum) to 22 min (90 atoms, 49 k-points, cell with vacuum) on 16 vCPUs, summing to 40 min.", "r²SCAN+U single point, 4 runs (10 atoms, spin-polarised): from 7 s (320 k-points) to 16 s (126 k-points) on 4 vCPUs (AMD EPYC), summing to 38 s.", "r²SCAN+U single point with band energies, 3 runs (spin-polarised, cell with vacuum): from 2.0 min (90 atoms, 9 k-points, bands at 17 k-points) to 3.3 min (110 atoms, 8 k-points, bands at 22 k-points) on 16 vCPUs, summing to 8.1 min.", "r²SCAN+U single point with band energies (10 atoms, 4×4×4 k-mesh, bands at 1 k-point, spin-polarised): 4 s on 4 vCPUs (AMD EPYC).", "HSE06 single point (10 atoms, 4×4×4 k-mesh, spin-polarised): 9 s on 16 vCPUs (AMD EPYC).", "HSE06 single point, 4 runs (spin-polarised, cell with vacuum): from 2.5 min (40 atoms, 6 k-points) to 20 min (60 atoms, 9 k-points) on 16 vCPUs (Intel Xeon), summing to 34 min.", "Together these used 34 vCPU-hours.", "These runs were for 4 cuts of its faces together."]}}